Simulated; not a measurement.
{"formula": "Zn4SeS3", "space_group": "P-43m", "property": "core-level binding energy in X-ray photoemission", "of": {"line": "Zn 2p3/2"}, "method": {"name": "HSE06 without the valence electrons' spin–orbit coupling, with a core electron taken out of one atom in a supercell of 32 atoms, and the valence electrons relaxed (ΔSCF)", "program": "dft", "known_error": "In our tests without moments, this calculation in HSE06 put 15 measured lines of elements past Ti too low by 0.4 to 2.8 eV, so only differences between one element's crystals should be set against measurements."}, "notes": ["The hole leaves the supercell charged. The DFT code adds 0.42 eV for its periodic images, with the electrons' permittivity of 5.7 that it gives in r²SCAN.", "Counted from the valence band's top, an energy tells as much of that top as of the atom's charge, and a spectrum that is counted from the Fermi level would lie higher.", "The energies are the calculation's own, with no measured line to set their scale. In the supercell, the DFT code's search for a lower state of the electrons was off. Satellites, vibrations and surfaces are left out.", "The remaining notes are on the crystal's structure and ground state.", "The gap in r²SCAN is typically 20 to 30% too narrow, by our tests."], "structure": {"cell": {"a": 5.459}, "sites": [["Zn", "4e", 0.2563, 0.2563, 0.2563], ["Se", "1a", 0, 0, 0], ["S", "3c", 0, 0.5, 0.5]], "relaxed_in": "r²SCAN", "starting_structure": "an ordered model of a disordered alloy, made by putting other elements into a structure from the Materials Project or the Crystallography Open Database and relaxing it with the learned potential PET-OMat"}, "values": {"binding_energy_from_the_valence_band_top_eV": 1018.02, "counted_from": "the valence band's top"}, "ground_state": {"method": "r²SCAN", "program": "dft", "energy_above_hull_meV_per_atom": 8, "magnetic_order": "none"}, "notes_on_the_results": {"notes": ["The same calculation in plain r²SCAN gives 1023.74 eV. Part of that difference is the core's own, and alike in all of the element's crystals."]}, "run_times": {"this_property": ["HSE06 single point (8 atoms, 32 k-points): 7 s on 16 vCPUs (AMD EPYC).", "r²SCAN DFPT permittivity and Born charges with their ground state (8 atoms, 108 k-points, 108-point k-mesh for the density and further k-points of its own for the field's response): 41 s on 4 vCPUs (AMD EPYC).", "pydefect, image-charge correction: 2 s on 4 vCPUs (AMD EPYC).", "HSE06 ΔSCF core-level binding energy from a ground state and a spin-polarised core-hole run (32 atoms, 2×2×2 k-mesh): 3.8 min on 16 vCPUs (AMD EPYC).", "r²SCAN single point (8 atoms, 32 k-points): 4 s on 4 vCPUs (AMD EPYC).", "r²SCAN ΔSCF core-level binding energy from a ground state and a spin-polarised core-hole run (32 atoms, 2×2×2 k-mesh): 23 s on 16 vCPUs (AMD EPYC).", "Together these used 71 vCPU-minutes."]}}